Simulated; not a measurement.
{"formula": "TbAl2Si2", "space_group": "P-3m1", "property": "surface energy and work function", "of": {"face": "(1 0 -1 0)", "terminations": ["Tb, with AlSi at 1.21 Å beneath it as cut", "AlSi, with AlSi at 1.21 Å beneath it as cut"]}, "method": {"name": "r²SCAN on a slab", "program": "our DFT code", "known_error": "In our r²SCAN tests, work functions were 0.2 eV too low on average and up to 0.7 (37 faces of 16 crystals), and five elements' mean surface energies within 21% of measurement; compounds' are untested."}, "notes": ["The surface stress is rough: in our test on one face of a metal, it went from 0.8 to 1.9 N/m with the mesh and the thickness.", "The cut breaks 10.8 Tb–Al (3.38 Å), 10.8 Tb–Si (2.97 Å) and 7.2 Al–Si (2.49 Å) bonds per nm², besides 3.6 Al–Al (3.06 Å) contacts, for the two new faces together.", "The slab's two sides differ, so its energy and stress are their means, and any pair of numbers is in the order of the terminations.", "The slab is bare and stoichiometric. A learned potential (PET-OMat) chose its cut and starting positions, from which r²SCAN relaxed it, with its middle held. A reconstruction may have been missed, and no other thickness was tried.", "The remaining notes are on the crystal's structure and ground state.", "Tb is calculated as trivalent, with its 4f electrons held in the core, so their moment and levels are left out. Its PAW file is pslibrary's, regenerated with an added f projector that was set by agreement with VASP."], "structure": {"cell": {"a": 4.178, "c": 6.629}, "sites": [["Tb", "1a", 0, 0, 0], ["Al", "2d", "1/3", "2/3", 0.3578], ["Si", "2d", "1/3", "2/3", 0.7382]], "relaxed_in": "r²SCAN", "starting_structure": "a measured one from the Crystallography Open Database", "slab": {"atoms": 20, "thickness_A": 14.5, "surface_cell": {"a": 4.18, "b": 6.63, "gamma": 90.0}}}, "values": {"mean_surface_energy_J_per_m2": 1.17, "work_function_eV": [2.75, 4.71], "mean_tensile_surface_stress_averaged_over_directions_N_per_m": 0.6, "outer_atoms_move_out_from_slab_middle_A": [{"Tb": -0.27}, {"Al": -0.41, "Si": 0.07}]}, "ground_state": {"method": "r²SCAN", "program": "our DFT code", "energy_above_hull_meV_per_atom": 0, "magnetic_order_without_4f_moments": "none"}, "notes_on_the_results": {"notes": ["Another cut of this face gives 1.27 J/m²."]}, "run_times": {"this_property": ["The learned potential PET-OMat, first guess at the structure, which DFT may not use (5 atoms): 9 s on 4 vCPUs (AMD EPYC).", "The learned potential PET-OMat, screening and relaxations of candidate slabs, 3 runs (at most 112 atoms): from 27 s (1 face) to 2.4 min (12 faces) on 16 vCPUs (AMD EPYC), summing to 3.5 min.", "Our DFT code, r²SCAN relaxation in a fixed cell, 4 runs (cell with vacuum): from 6 s (10 atoms, 81 k-points, 5 steps) to 39 s (40 atoms, 25 k-points, 5 steps) on 16 vCPUs, summing to 1.8 min.", "Our DFT code, r²SCAN single point, 4 runs: from 14 s (5 atoms, 1,690 k-points) to 52 s (5 atoms, 2,106 k-points) on 4 vCPUs (AMD EPYC), summing to 2.2 min.", "Our DFT code, r²SCAN single point, 4 runs: from 16 s (10 atoms, 882 k-points) to 45 s (40 atoms, 49 k-points, cell with vacuum) on 16 vCPUs (AMD EPYC), summing to 1.8 min.", "Together these used 2.0 vCPU-hours.", "These runs were for 4 cuts of its faces together."]}}